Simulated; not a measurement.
{"material": "ScIr₂ on AlN(000-1)", "family": "contacts to nitride semiconductors", "design": {"semiconductor": "AlN", "face": "(000-1)", "contact": "ScIr2"}, "name": "ScIr₂ on AlN(000-1)", "semiconductor": "AlN", "semiconductor_face": "(000-1)", "contact": "ScIr2", "contact_structure": "relaxed from COD 2310175", "contact_space_group": "Fd-3m", "spin": "none, so any magnetic order is left out", "terminating_element": null, "segregated_element": null, "method": "Periodic cells of alternating semiconductor and contact, each with two interfaces and its own orientation of the contact, which takes the strain. The learned potential PET-MAD chose each cell's endings and arrangement. Our DFT code then relaxed all but the semiconductor's middle in r²SCAN (PAW, 480 eV). A barrier joins r²SCAN's Fermi level to the bulk's HSE06 band edges through the electrostatic potential in that middle, with spin–orbit coupling in the valence edge. It is the named face's, and the interface energy is the mean of that face's and the opposite one's. The interface energy is against the bulk semiconductor and the strained contact, whose strain energy is the learned potential's, at the chemical potentials given, which are in the middle of any range that is left free, and against the pure element for any added atoms. That with no reservoir has each cell at the potentials that favour it least, of those that the two crystals allow. A relaxation has settled once its forces are under 0.12 eV/Å and the next step promises under 0.03 eV, or once they are under 0.35 eV/Å and two steps have gained under 0.03 eV.", "check_against_measurements": {"summary": "This method failed its comparison with measurements on such contacts. Against published electron barriers of 13 contacts on GaN and AlN, it was 1.16 eV off (root mean square), though studies of n-type and p-type layers differ by more than that among themselves. Within one study, the difference between two contacts was 1.00 eV off, which is worse than the 0.42 eV of predicting none. AlGaN₂, BN, most compounds and interface energies are unchecked. That comparison came before the search was made to favour stoichiometric faces, and a rerun of most of its cases was still worse than predicting none. The calculated gaps of GaN and AlN are 3.15 and 5.61 eV, against a measured 3.43 (Liu et al., MRS Proceedings) and 6.02 (Physical Review B 82, 075208, 2010). So these values are this method's, and aren't known to be a real contact's.", "properties": {}}, "notes": ["with one cell, the barrier is that of the arrangement found, and another search could give a different one", "on this polar face the barrier is rough, as the potential's slope in the semiconductor's middle is followed in a straight line to the face", "every interface is clean and at 0 K; the search lets the outer 3 to 4 Å of each crystal mix, which for a reactive metal can take up most or all of the contact, as that may be only 11 Å thick", "the search is short and can miss the lowest arrangement, and the barriers have no image lowering or band bending", "the k-mesh is shifted to leave out the zone's centre, so states at a band's very edge aren't sampled; a negative barrier means that the Fermi level lies in the band, and its size is rough", "VASP supplied the band edges' small steps from the k-mesh to the true extrema, and the spin–orbit shift", "in choosing the cells, any more or less N than a stoichiometric face has was priced at whichever end of the semiconductor's range of chemical potentials favours it least", "the search could add or remove outer atoms, so the element that meets the contact needn't be the one that usually ends this face"], "electron_barrier_eV": 2.04, "hole_barrier_eV": 3.57, "hse06_band_gap_eV": 5.61, "interface_energy_J_per_m2": 1.34, "interface_energy_with_no_reservoir_J_per_m2": 2.13, "values_are": "means over the cells", "cells_without_a_result": 0, "barrier_standard_error_eV": 0.27, "barrier_standard_error_is": "from the 0.27 eV by which such a contact's cells usually scatter", "chemical_potentials_against_the_elements_eV": {"Al": -1.63, "N": -1.63, "Sc": -1.24, "Ir": -0.62}, "cells": [{"contact_face": "(111)", "contact_strains_percent": [3.4, 3.4], "area_angstrom2": 25.1, "formula": "Al27Ir12N27Sc8", "electron_barrier_eV": 2.04, "hole_barrier_eV": 3.57, "interface_energy_J_per_m2": 1.34, "rough_electron_barrier_at_the_opposite_face_eV": 2.96, "k_mesh": [6, 6, 1], "largest_force_eV_per_angstrom": 0.104, "relaxation_settled": true, "thickest_mixed_layer_angstrom": 0.0, "contact_atoms": 20, "contact_atoms_over_3.6_angstrom_from_the_semiconductors": 15, "structure_from_the_learned_potential": {"lattice_angstrom": [[4.659, 2.69, 0.0], [-4.659, 2.69, 0.0], [1.556, 0.953, 36.744]], "species": ["Ir", "Ir", "Ir", "Sc", "Sc", "Ir", "Al", "Al", "Al", "N", "N", "N", "Al", "Al", "Al", "N", "N", "N", "Al", "Al", "Al", "N", "N", "N", "Al", "Al", "Al", "N", "N", "N", "Al", "Al", "Al", "N", "N", "N", "Al", "Al", "Al", "N", "N", "N", "Al", "Al", "Al", "N", "N", "N", "Al", "Al", "Al", "N", "N", "N", "Al", "Al", "Al", "N", "N", "N", "Sc", "Sc", "Ir", "Ir", "Ir", "Sc", "Ir", "Sc", "Ir", "Ir", "Ir", "Sc", "Ir", "Sc"], "cartesian_positions_angstrom": [[-0.907, 4.795, -14.689], [1.52, 3.736, -14.673], [-0.601, 2.171, -14.664], [-3.096, 3.57, -13.263], [3.113, 3.569, -12.482], [-0.001, 3.592, -12.391], [-1.469, 2.817, -10.298], [1.404, 2.698, -10.295], [0.07, 5.242, -10.292], [3.107, 3.586, -9.902], [-3.105, 3.586, -9.716], [0.001, 3.583, -9.457], [-1.554, 0.897, -7.826], [1.553, 0.896, -7.77], [0.001, 3.586, -7.619], [1.589, 2.681, -7.178], [-0.012, 0.034, -7.179], [-1.576, 2.663, -7.178], [-1.566, 2.675, -5.264], [-0.004, 0.018, -5.264], [1.572, 2.685, -5.264], [1.554, 0.896, -4.683], [-1.553, 0.895, -4.672], [-0.0, 3.586, -4.715], [1.553, 0.897, -2.781], [-1.553, 0.897, -2.781], [0.0, 3.586, -2.781], [-1.553, 2.69, -2.193], [0.0, 0.0, -2.193], [1.553, 2.69, -2.193], [-1.553, 2.69, -0.294], [0.0, 0.0, -0.294], [1.553, 2.69, -0.294], [1.553, 0.897, 0.294], [-1.553, 0.897, 0.294], [0.0, 3.586, 0.294], [1.553, 0.897, 2.193], [-1.553, 0.897, 2.193], [0.0, 3.586, 2.193], [-1.553, 2.69, 2.781], [0.0, 0.0, 2.781], [1.553, 2.69, 2.781], [-1.553, 2.689, 4.67], [0.002, -0.001, 4.67], [1.554, 2.691, 4.67], [1.554, 0.899, 5.283], [-1.551, 0.894, 5.283], [-0.002, 3.585, 5.283], [3.11, 3.581, 7.162], [1.556, 0.903, 7.162], [-0.007, 3.586, 7.162], [-1.563, 2.679, 7.785], [-4.644, 2.686, 7.785], [1.549, 2.704, 7.784], [-1.584, 2.625, 9.656], [1.515, 2.752, 9.656], [-4.584, 2.694, 9.657], [-0.07, 3.559, 10.344], [1.565, 0.972, 10.346], [3.167, 3.539, 10.346], [-1.552, 4.482, 11.728], [0.004, 1.791, 12.292], [0.1, 4.656, 13.821], [2.168, 3.128, 13.832], [-2.196, 3.002, 13.848], [0.006, 1.787, 15.406], [3.166, 1.832, 15.829], [1.555, 4.454, 16.433], [-0.967, 3.008, 17.891], [1.53, 1.927, 17.885], [4.02, 3.025, 17.971], [1.54, 4.49, 19.492], [0.025, 1.874, 20.015], [-1.549, 4.495, 20.415]]}, "structure_relaxed_in_r2scan": {"lattice_angstrom": [[4.659, 2.69, 0.0], [-4.659, 2.69, 0.0], [1.555, 0.892, 36.798]], "species": ["Ir", "Ir", "Ir", "Sc", "Sc", "Ir", "Al", "Al", "Al", "N", "N", "N", "Al", "Al", "Al", "N", "N", "N", "Al", "Al", "Al", "N", "N", "N", "Al", "Al", "Al", "N", "N", "N", "Al", "Al", "Al", "N", "N", "N", "Al", "Al", "Al", "N", "N", "N", "Al", "Al", "Al", "N", "N", "N", "Al", "Al", "Al", "N", "N", "N", "Al", "Al", "Al", "N", "N", "N", "Sc", "Sc", "Ir", "Ir", "Ir", "Sc", "Ir", "Sc", "Ir", "Ir", "Ir", "Sc", "Ir", "Sc"], "cartesian_positions_angstrom": [[-0.922, 4.812, -14.718], [1.516, 3.747, -14.724], [-0.618, 2.182, -14.717], [-3.111, 3.581, -13.301], [3.103, 3.583, -12.487], [0.001, 3.59, -12.497], [-1.46, 2.832, -10.314], [1.383, 2.697, -10.317], [0.078, 5.227, -10.314], [3.106, 3.586, -9.91], [-3.105, 3.585, -9.71], [0.001, 3.586, -9.441], [-1.551, 0.895, -7.863], [1.554, 0.896, -7.793], [0.0, 3.585, -7.632], [1.592, 2.682, -7.169], [-0.01, 0.036, -7.169], [-1.579, 2.659, -7.169], [-1.569, 2.674, -5.273], [-0.006, 0.021, -5.273], [1.576, 2.683, -5.274], [1.553, 0.896, -4.672], [-1.553, 0.897, -4.661], [0.001, 3.586, -4.706], [1.553, 0.897, -2.781], [-1.553, 0.897, -2.781], [0.0, 3.586, -2.781], [-1.553, 2.69, -2.193], [0.0, 0.0, -2.193], [1.553, 2.69, -2.193], [-1.553, 2.69, -0.294], [0.0, 0.0, -0.294], [1.553, 2.69, -0.294], [1.553, 0.897, 0.294], [-1.553, 0.897, 0.294], [0.0, 3.586, 0.294], [1.553, 0.897, 2.193], [-1.553, 0.897, 2.193], [0.0, 3.586, 2.193], [-1.553, 2.69, 2.781], [0.0, 0.0, 2.781], [1.553, 2.69, 2.781], [-1.553, 2.689, 4.677], [0.001, 0.001, 4.677], [1.553, 2.691, 4.677], [1.555, 0.9, 5.276], [-1.551, 0.895, 5.276], [-0.002, 3.587, 5.276], [3.11, 3.582, 7.173], [1.557, 0.903, 7.172], [-0.007, 3.586, 7.173], [-1.562, 2.68, 7.767], [-4.644, 2.688, 7.765], [1.549, 2.704, 7.765], [-1.581, 2.628, 9.664], [1.513, 2.745, 9.66], [-4.591, 2.698, 9.659], [-0.07, 3.566, 10.296], [1.569, 0.971, 10.298], [3.16, 3.534, 10.294], [-1.545, 4.487, 11.757], [0.016, 1.792, 12.391], [0.067, 4.673, 13.86], [2.132, 3.102, 13.864], [-2.195, 2.979, 13.85], [-0.004, 1.791, 15.46], [3.106, 1.764, 15.861], [1.546, 4.48, 16.453], [-0.924, 3.07, 17.963], [1.548, 1.976, 17.94], [4.016, 3.079, 17.926], [1.544, 4.477, 19.526], [0.012, 1.78, 20.036], [-1.555, 4.467, 20.436]]}}], "notes_on_the_results": {"notes": ["the search could add or remove atoms at the chemical potentials given, as if from a reservoir, and the interface energy includes what that gained; had the two crystals been their only source, with pure elements left over, the same cells would give 2.13 J/m², or less if those elements reacted in turn"]}, "run_times": ["structure search with the learned potential PET-MAD (74 atoms): 434 s on 16 vCPUs (AMD EPYC).", "r²SCAN relaxation in our DFT code (74 atoms): 103 s on 16 vCPUs (AMD EPYC).", "r²SCAN single point in our DFT code (74 atoms): 125 s on 16 vCPUs (AMD EPYC)."]}